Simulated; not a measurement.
{"formula": "Ga0.111In0.889Sb", "space_group": "F-43m", "property": "random alloy", "of": {"alloy": "Ga1-xInxSb", "x": 0.889}, "method": {"name": "r²SCAN+rVV10 on a special quasirandom cell of 90 atoms, at 0 K and without the entropy of mixing; the gap is HSE06's without spin–orbit coupling, self-consistent on one k-point, plus what a dense mesh adds in the end members, and with degenerate band edges averaged", "program": "The DFT code, and icet 4.0 for the arrangement", "known_error": "In our tests on 14 alloys of tetrahedral semiconductors, the gap (with spin–orbit coupling, where that was calculated) was on average 0.2 eV narrower than the measured one (mostly at low temperature); outside the nitrides the bowing was on average 0.1 eV off, and usually too small; and six alloys' interaction parameters lay on average 0.03 eV from those fitted to phase diagrams, usually above."}, "notes": ["The gap with spin–orbit coupling is HSE06's, less the 0.23 eV that the coupling takes from the end members' gaps in r²SCAN+rVV10, in proportion.", "The distances are means over each shared site's 4 nearest atoms.", "The formation energy is relative to fcc In, α-Ga and rhombohedral Sb.", "Our list of phases has no other structure of this formula, so none was compared."], "values": {"band_gap_eV": 0.38, "band_gap_with_spin_orbit_eV": 0.15, "gap_type": "direct", "valence_top_at": "Γ", "conduction_bottom_at": "Γ", "bowing_at_this_x_eV": 0.38, "end_members_gaps_in_this_structure_eV": {"GaSb": 0.87, "InSb": 0.37}, "mixing_energy_meV_per_atom": 4.7, "interaction_parameter_eV_per_shared_site": 0.095, "formation_energy_eV_per_atom": -0.197, "density_g_per_cm3": 5.67, "volume_Å3_per_atom": 33.93, "volume_above_vegards_law_percent": 0.0, "mean_nearest_neighbour_distances_Å": {"Ga–Sb": 2.68, "In–Sb": 2.82}}, "structure": {"cell": {"a": 6.475}, "sites": [[{"Ga": 0.111, "In": 0.889}, "4a", 0, 0, 0], ["Sb", "4c", 0.25, 0.25, 0.25]], "relaxed_in": "r²SCAN+rVV10", "starting_structure": "one between the relaxed GaSb and InSb, both begun in the structure of GaSb, which is a calculated one from the Materials Project"}, "ground_state": {"method": "r²SCAN+rVV10", "program": "dft", "energy_above_hull_meV_per_atom": 5}, "notes_on_the_results": {"notes": ["r²SCAN+rVV10's own gap comes to 0.12 eV, which is too near zero to be told.", "The structure is the supercell's average, in GaSb's symmetry, and the atoms lie up to 0.20 Å from its sites. A learned potential took the relaxation's first steps, and DFT finished it."]}, "run_times": {"this_property": ["r²SCAN+rVV10 single point, 9 runs (2 atoms): from 2 s (6×6×6 k-mesh) to 9 s (360 k-points) on 4 vCPUs, summing to 43 s.", "r²SCAN+rVV10 relaxation, 2 runs (2 atoms, 4 steps): 8 s (7×7×7 k-mesh) and 13 s (11×11×11 k-mesh) on 4 vCPUs.", "r²SCAN+rVV10 relaxation (90 atoms, 2×2×2 k-mesh, 4 steps): 16 min on 16 vCPUs (AMD EPYC).", "r²SCAN+rVV10 single point with band energies, 7 runs (2 atoms): from 2 s (7×7×7 k-mesh, bands at 2 k-points) to 14 s (7×7×7 k-mesh, bands at 83 k-points) on 4 vCPUs, summing to 34 s.", "r²SCAN+rVV10 single point with band energies (90 atoms, 1 k-point, bands at 5 k-points): 6.1 min on 16 vCPUs (AMD EPYC).", "r²SCAN+rVV10+SOC single point with band energies, 4 runs (2 atoms): from 7 s (6×6×6 k-mesh, bands at 8 k-points) to 12 s (45 k-points, bands at 4 k-points) on 4 vCPUs, summing to 40 s.", "The learned potential PET-MAD, first guess at the structure, which DFT may not use (2 atoms): 13 s on 4 vCPUs (AMD EPYC).", "The learned potential PET-MAD, relaxations of the shaken end members, with the choice of their supercell (90 atoms): 48 s on 4 vCPUs (AMD EPYC).", "HSE06 single point with band energies, 4 runs (2 atoms, bands at 4 k-points): from 10 s (6×6×6 k-mesh) to 22 s (7×7×7 k-mesh) on 16 vCPUs (AMD EPYC), summing to 58 s.", "icet and the learned potential PET-MAD, search for a special quasirandom structure, and its relaxation to start DFT from (90 atoms): 42 s on 4 vCPUs (AMD EPYC).", "HSE06 single point with unfolded bands (90 atoms, 1 k-point, bands at 2 k-points): 26 min on 32 vCPUs (AMD EPYC).", "Together these used 21 vCPU-hours.", "Of these, the runs added for a random alloy's supercell used 21 vCPU-hours.", "Its runs, timed or not, include those on its pure end members."]}}